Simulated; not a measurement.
{"formula": "Li5Ca7Sn11", "space_group": "Cmcm", "property": "band gap", "method": {"name": "HSE06, without phonons or spin–orbit coupling", "program": "dft", "known_error": "In our tests HSE06 closed several narrow gaps, of up to 0.3 eV, and an optical one of 0.75 eV. A zero can also be false where the real crystal has a lower symmetry."}, "structure": {"cell": {"a": 4.621, "b": 17.148, "c": 31.79}, "sites": [["Li", "4c", 0, 0.1676, 0.25], ["Li", "8f", 0, 0.2035, 0.5299], ["Li", "8f", 0, 0.2903, 0.6159], ["Ca", "4c", 0, 0.3603, 0.25], ["Ca", "8f", 0, 0.3954, 0.1024], ["Ca", "8f", 0, 0.3993, 0.5278], ["Ca", "8f", 0, 0.4463, 0.6827], ["Sn", "4c", 0, 0.9996, 0.25], ["Sn", "8f", 0, 0.0401, 0.5397], ["Sn", "8f", 0, 0.0787, 0.1064], ["Sn", "8f", 0, 0.0995, 0.6759], ["Sn", "8f", 0, 0.2248, 0.0604], ["Sn", "8f", 0, 0.2594, 0.7056]], "relaxed_in": "r²SCAN", "starting_structure": "a measured one from the Crystallography Open Database"}, "values": {"band_gap_eV": 0.0, "band_gap_with_spin_orbit_eV": null}, "ground_state": {"method": "r²SCAN", "program": "dft", "energy_above_hull_meV_per_atom": 37, "band_gap_eV": 0.0, "band_gap_with_spin_orbit_eV": 0.0, "magnetic_order": "none"}, "notes_on_the_results": {"notes": ["HSE06 with spin–orbit coupling wasn't run, since so plain a metal would have no gap with it either."]}, "run_times": {"this_property": ["HSE06 single point with band energies (46 atoms, 12 k-points, bands at 3 k-points): 54 s on 32 vCPUs (AMD EPYC)."]}}